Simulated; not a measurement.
{"material": "amorphous Si₁₀Te₉₀ oxide", "nominal_atomic_percent": {"O": 66.67, "Si": 3.33, "Te": 30.0}, "how_its_cells_were_made": "The learned potential PET-MAD-S 1.6 cooled 6 melts of about 100 atoms (starting temperature 2600 to 3200 K) at 58 to 70 K/ps, with its pressure corrected to DFT's, to 45% of their starting temperature, and then to 300 K in a few ps. VASP, in r²SCAN+rVV10 without spin, then relaxed each glass's atoms and volume at 0 K. Springs kept the hot anions from pairing. So fast a quench leaves more disorder than a real glass has, and the composition may really crystallise or unmix.", "cell": "Number 2 of 6. One cell's values scatter about the glass's.", "atoms_in_the_cell": {"O": 68, "Si": 4, "Te": 30}, "structure": {"method": "A learned potential's quench, last relaxed in r²SCAN+rVV10 by our DFT code.", "cubic_cell_side_angstrom": 11.614, "positions_angstrom": {"O": [[10.03, 8.31, 1.33], [11.3, 5.85, 1.88], [4.6, 1.37, 4.06], [3.2, 0.34, 2.18], [3.09, 4.66, 11.2], [11.09, 2.29, 2.91], [4.22, 5.41, 3.98], [0.86, 4.98, 7.84], [8.09, 5.77, 0.95], [1.21, 8.78, 10.36], [2.43, 0.4, 7.63], [4.62, 1.95, 7.5], [11.15, 6.09, 5.57], [5.42, 8.92, 4.19], [8.09, 6.01, 9.97], [4.4, 11.56, 9.49], [3.7, 8.23, 5.79], [3.54, 7.72, 11.55], [1.59, 7.33, 7.24], [3.93, 3.16, 2.11], [5.97, 6.83, 11.41], [9.41, 6.97, 3.73], [3.69, 5.03, 6.86], [10.61, 10.5, 3.47], [2.61, 9.93, 0.53], [3.6, 1.89, 11.15], [9.7, 1.64, 5.25], [6.37, 1.67, 10.31], [7.85, 8.43, 5.16], [6.53, 6.76, 2.92], [11.42, 4.63, 10.44], [1.08, 1.86, 0.71], [1.28, 8.31, 1.64], [5.37, 8.79, 1.52], [1.29, 6.67, 11.39], [10.59, 8.77, 5.62], [0.13, 1.32, 7.28], [9.83, 5.22, 8.19], [0.4, 3.26, 5.37], [2.74, 9.73, 3.64], [9.19, 0.85, 1.31], [6.44, 8.12, 7.56], [10.07, 8.89, 9.76], [8.58, 10.93, 5.54], [1.9, 2.74, 9.5], [8.62, 9.46, 7.72], [8.79, 2.74, 10.98], [5.81, 5.6, 8.67], [0.36, 9.57, 7.93], [7.21, 2.06, 4.35], [5.54, 9.28, 10.55], [7.55, 3.51, 8.84], [8.73, 3.38, 2.11], [6.2, 4.15, 2.58], [6.51, 4.2, 11.13], [1.99, 0.91, 5.09], [11.24, 1.35, 10.01], [6.68, 11.1, 3.19], [2.38, 5.48, 2.14], [8.25, 3.68, 6.29], [8.34, 10.25, 11.3], [9.18, 1.31, 7.98], [5.78, 6.09, 5.98], [3.15, 3.3, 4.97], [11.13, 10.63, 0.39], [3.25, 9.53, 8.05], [1.7, 7.27, 4.5], [7.06, 10.85, 9.2]], "Si": [[7.12, 5.72, 11.25], [7.32, 2.96, 10.38], [5.08, 8.18, 0.03], [2.0, 8.25, 0.12]], "Te": [[1.67, 1.19, 10.75], [1.16, 5.03, 0.69], [10.45, 10.71, 5.29], [10.44, 3.23, 4.37], [4.9, 6.83, 7.5], [1.97, 9.18, 6.78], [7.78, 5.14, 2.74], [4.3, 0.12, 7.56], [2.85, 1.99, 3.41], [9.54, 10.42, 1.3], [6.22, 1.24, 2.96], [11.23, 7.61, 2.6], [10.65, 2.34, 8.53], [6.73, 8.67, 2.9], [3.69, 3.38, 9.98], [7.8, 5.26, 8.16], [11.38, 5.9, 9.1], [1.8, 2.07, 6.58], [11.6, 10.05, 9.73], [9.5, 7.2, 5.58], [7.15, 9.61, 6.45], [5.88, 11.34, 10.65], [3.48, 7.97, 3.93], [4.32, 4.99, 2.07], [9.98, 2.51, 0.98], [1.87, 10.6, 2.13], [4.79, 4.29, 5.5], [1.38, 5.86, 5.97], [7.99, 1.84, 6.23], [8.11, 9.17, 9.65]]}}, "density": {"method": "The volume that VASP's r²SCAN+rVV10 gave after the learned potential's quench.", "known_error": "It was 4% from the measured density (root mean square) in 45 oxide glasses and dense films.", "g_per_cm3": 5.33}, "thermal_conductivity": {"method": "Calculated by the harmonic theory of Allen and Feldman, in r²SCAN+rVV10 without spin, by our plane-wave PAW DFT code. That relaxed the cell's atoms again at its volume, to 0.003 eV/Å, and found its force constants by perturbation theory, at 500 eV and Γ. They were interpolated to 4×4×4 wavevectors, with the long-ranged forces of the Born charges. A mode's diffusivity sums its couplings to the others by the heat flux, and we gave that sum's delta function a Gaussian's standard deviation of 0.94 meV, which is four spacings of the lower half of the modes. The modes have Bose–Einstein statistics, and the structure is frozen at every temperature. Anharmonicity, the long free paths of sound waves, any electrons' heat and a film's interfaces are left out.", "known_error": "It usually reads low, and it failed its check on films. For about 55 bulk oxide glasses at room temperature, it gave a median 0.8 of the measured value, and 0.65 to 1.1 for eight in ten. About a quarter of those were measured as diffusivities, which we multiplied by our own heat capacities. For 19 oxide and nitride films the median was 0.8 too, but that range was 0.5 to 1.6, and it predicted the changes between one laboratory's films no better than assuming none. In–Zn and In–Ga–Zn oxides read 0.45 to 0.75, and no oxide of Hf or Zr could be checked. Other temperatures are nearly unchecked, and the cold values can be much lower still, as Si₃N₄'s was at 100 K.", "at_300_k_w_per_m_k": 0.531, "along_x_y_and_z_at_300_k_w_per_m_k": [0.518, 0.554, 0.519], "by_temperature_w_per_m_k": {"100 K": 0.306, "150 K": 0.393, "200 K": 0.454, "250 K": 0.498, "300 K": 0.531, "400 K": 0.573, "500 K": 0.598, "600 K": 0.613}}, "dielectric_response": {"method": "Perturbation theory in r²SCAN+rVV10 by our DFT code, on a shifted 2×2×2 mesh, with the ions' part from the harmonic modes at Γ. One soft mode can dominate that part in a cell.", "known_error": "These weren't themselves checked against measurements. In 356 oxide cells both constants were a median 2% above those of a method in VASP, whose static constant erred by about 25% against measured oxides. That one was 1.6 to 1.8 times too high for five of nine films with much La or Zr, and only 0.4 to 0.6 of the four highest measured constants, those of Nb₂O₅, SrTa₂O₆, LaLuO₃ and a bismuth borate.", "electronic_dielectric_constant": 4.39, "static_dielectric_constant": 19.0, "mean_born_charges_e": {"O": -2.15, "Si": 3.95, "Te": 4.35}}, "run_times": ["r²SCAN+rVV10 relaxation, perturbation theory with a field and Allen–Feldman sums in our DFT code (102 atoms): 802 s on 16 vCPUs (AMD EPYC)."]}